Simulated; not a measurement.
{"formula": "Mn2SiO4", "space_group": "Pnma", "property": "sound speeds, the Debye temperature, and rough estimates of the thermal conductivity", "method": {"name": "Christoffel's equation for sound, starting from the crystal as relaxed in r²SCAN+D3", "program": "dft", "in_general": "The elastic constants, from strained cells in the ground state's own method, give the speeds and the Debye temperature. Cahill's model gives the conductivity of a glass, and Slack's formula a rough one for the crystal, with no scattering calculated and the anharmonicity guessed from Poisson's ratio. In our test on 51 measured crystals, with r²SCAN's elastic constants, Slack's was typically off by a factor of 2.6, either way. The ground state's own program gives the stresses. Our own scripts fit the elastic constants to them, and apply the published formulas."}, "caution": "Some of these results are doubtful; see the notes after them.", "values": {"longitudinal_sound_speed_of_a_polycrystal_in_km/s": null, "shear_sound_speed_of_a_polycrystal_in_km/s": null, "Debye_mean_of_the_sound_speeds_in_km/s": null, "highest_sound_speed_in_any_direction_in_km/s": null, "lowest_sound_speed_in_any_direction_in_km/s": null, "acoustic_impedance_of_a_polycrystal_in_MRayl": null, "Debye_temperature_from_the_elastic_constants_in_K": null, "least_lattice_thermal_conductivity_at_300_K_by_Cahill's_model_in_W/(m_K)": null, "lattice_thermal_conductivity_at_300_K_by_Slack's_formula_in_W/(m_K)": null}, "structure": {"cell": {"a": 10.467, "b": 6.238, "c": 4.884}, "sites": [["Mn", "4a", 0, 0, 0], ["Mn", "4c", 0.2183, 0.25, 0.4841], ["Si", "4c", 0.4025, 0.25, 0.927], ["O", "4c", 0.0475, 0.25, 0.7108], ["O", "4c", 0.406, 0.25, 0.2583], ["O", "8d", 0.1653, 0.5404, 0.2862]], "relaxed_in": "r²SCAN+D3", "starting_structure": "a measured one from the Crystallography Open Database"}, "notes_on_the_results": {"notes": ["Sound, from the elastic constants by the DFT code's r²SCAN+D3: not settled. The energy jumps in a strained cell, as it does where the electrons end in another state, so the stresses give no reliable elastic constants."], "on_the_method": {"caveats": ["D3's coefficients change steeply with this crystal's size, which may have given it a false cell, energy, modulus or magnetic order."]}}, "run_times": {"this_calculation": ["r²SCAN+D3 relaxation in a fixed cell for the elastic constants, 8 runs (28 atoms, 60 k-points, spin-polarised): from 48 s (4 steps) to 13 min (19 steps) on 16 vCPUs (AMD EPYC), summing to 36 min.", "r²SCAN+D3 relaxation in a fixed cell for the elastic constants (28 atoms, 60 k-points, spin-polarised, 25 steps): 27 min on 32 vCPUs (Intel Xeon).", "Together these used 24 vCPU-hours."]}}